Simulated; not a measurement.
{"case": "S in place of Si at the interface of NiSi₂(110) on Si(110)", "method": "The results below are calculated by density functional theory, and not measured. Each follows the name of its functional. The learned potential PET-MAD relaxed 229 starting structures. From its lowest, undistorted sites and displacements of the best, r²SCAN in our DFT code (PAW, 500 eV, Gaussian smearing of 0.1 eV) relaxed 25 to 0.02 eV/Å on a shifted 3×3 k-mesh, and gave the listed sites' values on 6×5. The slab has a dipole correction. Its two ends are held, at the distance that PET-MAD's relaxation or else the clean cell gave, unless r²SCAN's stress across it was over 0.3 GPa and so reset that. HSE06, also in our DFT code, ran on the whole cell at r²SCAN's structures. Its value is its difference from r²SCAN on 4×3, added to r²SCAN's. Taking that on 3×3 instead moves the energies and shifts that are given by up to 0.02 eV. For 4 of HSE06's sites our DFT code warned that a state with a gap or unpaired electrons might lie lower, which wasn't pursued. Band edges are the bulk crystal's in the same functional, placed in the cell by the potential at its atoms. For the lower density, only each region's lowest site, and any undistorted rival of a distorted one, were relaxed again by r²SCAN in a wider cell, with spin where they had it and values on 3×3. The meshes leave a change of under about 0.03 eV between the densities unresolved. A site has spin only where a moment is given. Nothing has spin–orbit coupling.", "check_against_measurements": "This method failed its check against measurements: r²SCAN missed 14 segregation and partition energies at silicides and germanides by 0.46 eV (root mean square), against 0.28 eV for guessing zero, though nearly all of those rest on one study each and about half weren't at equilibrium. Its shifts at the lowest site missed 22 measured changes in the effective barrier, mostly at unknown densities of dopant, by 0.26 eV, against 0.29 eV for guessing no change, and had the right sign for only 11 of the 15 that were 0.1 eV or more. No measurement tested the segregation energy from the semiconductor's interior, which site is lowest, the barriers themselves, or any value in HSE06 or at the lower density.", "numerical_checks": "In 24 cases at contacts, r²SCAN single points in VASP came within 0.08 eV of our DFT code's for one segregation energy each and any shift, and a finer k-mesh moved those by up to 0.04 eV. A longer search found no lower site for that energy but for a form of Se in Si that only a dense sheet can take. A slab thinner by a fifth moved four dopants' energies at one contact by up to 0.07 eV from the semiconductor's interior and 0.13 eV from the metal's.", "limits": "This is one ordered interface at 0 K, with one dopant atom in each cell. It has no steps, dislocations, vacancies, clusters or second phases, which can dominate a real sample, and nothing tests whether so much of the dopant would dissolve.", "interface": "Calculated figures here are r²SCAN's, unless another method is named. NiSi₂ (fluorite type, space group Fm-3m, with a = 5.39 Å before straining) is laid with its (110) face on Si(110), and its [0 0 1] direction along the semiconductor's [0 0 1]. The semiconductor has r²SCAN's own lattice, and the contact is strained to fit it, by +1.1% both along that direction and across it. That leaves it under a mean tension of 2.0 GPa, which a relaxed film lacks. That stress lowers a dopant's energy inside the contact by about 0.06 eV for each 5 Å³ that it adds, and does the opposite for one that shrinks the crystal. The Si ends in a plane of 6 Si. The next plane has 6 Si and 3 Ni, and the one over it 6 Si and 3 Ni. The bonds from the semiconductor to the contact, up to 1.2 times the sum of the covalent radii, are 6 Si–Si of 2.37 to 2.61 Å and 3 Si–Ni of 2.37 Å. The slab has 29 Å of the semiconductor under 15 Å of the contact. The contact's far face is held on the strained crystal's sites, and is bare. Hydrogen closes every bond of the semiconductor's far face. The learned potential PET-MAD searched over where each crystal ends and how the two lie, with single atoms of Ni and Si added or removed, and r²SCAN relaxed 10 of its lowest structures. The lowest of those was taken. Short anneals with that potential then found no lower arrangement of the same atoms. The search may have missed a lower structure, and kept only abrupt ones, so any mixing or further reaction of the two crystals is left out. The structure wasn't compared with a measured one.", "definitions": "The segregation energy is that of the cell with S on the lowest site found at the interface, less that with it on the lowest found in one side's interior, both in place of Si. It is negative where the dopant prefers the interface, which reaches from about 5.1 Å under the boundary to 3.8 Å over it. The boundary is the height at which Si, below, meets NiSi₂. The energies in sites count from that lowest site at the interface. Every cell is neutral and has one dopant, so in an interior too the dopants form a sheet. Its carriers can pass to the other side, 1 to 2 nm away, so that reference isn't a bulk crystal's at a set Fermi level. The shift is the doped cell's barrier for electrons less the clean cell's, from the electrostatic potential at the deep atoms of each side, so that it includes any band bending in the first 1 to 2 nm. The barrier for holes changes by as much the other way. A barrier lies between the Fermi level and a band edge of bulk Si, and is negative where the Fermi level is in that band. S was also tried in place of Ni or as an interstitial, with DFT only where the potential put that near the lowest. Sites that replace different atoms are compared at the chemical potentials that the crystals Si and NiSi₂ set.", "warnings": ["Some of these results are doubtful; see the notes after them."], "dopant_density_in_1e14_per_cm2": 1.59, "segregation_energy_eV": {"from the interior of Si": {"r2SCAN": -1.32, "HSE06": -1.51}, "from the interior of NiSi₂": {"r2SCAN": -1.13, "HSE06": -1.15}}, "electron_barrier_shift_eV": {"r2SCAN": -0.09, "HSE06": -0.11}, "lowest_site_at_the_interface": {"relaxed_in": "r2SCAN", "place": "the first atomic layer of Si", "sort": "in place of Si", "height_over_the_boundary_A": -1.3, "neighbours": "3 Si at 2.21 to 2.50 Å and 1 Ni at 2.61 Å", "replaces_atom": 90}, "partition_energy_eV": {"inside NiSi₂ less inside Si": {"r2SCAN": -0.19, "HSE06": -0.36}}, "barriers_eV": {"r2SCAN": {"clean": {"for electrons": 0.33, "for holes": 0.45}, "doped": {"for electrons": 0.24, "for holes": 0.54}}, "HSE06": {"clean": {"for electrons": 0.46, "for holes": 0.69}, "doped": {"for electrons": 0.35, "for holes": 0.8}}}, "at_a_lower_density_in_r2SCAN": {"dopant_density_in_1e14_per_cm2": 0.8, "segregation_energy_eV": {"from the interior of Si": -1.28, "from the interior of NiSi₂": -1.14}, "electron_barrier_shift_eV": -0.05, "neighbours_at_the_interface": "3 Si at 2.22 to 2.47 Å and 1 Ni at 2.77 Å"}, "over_all_sorts_of_site_in_r2SCAN": {"lowest_sort": {"at the interface": "in place of Si", "inside Si": "as an interstitial", "inside NiSi₂": "in place of Si"}, "segregation_energy_eV": {"from the interior of Si": -1.26, "from the interior of NiSi₂": -1.13}, "electron_barrier_shift_eV": -0.09}, "sites": [{"relaxed_in": "r2SCAN", "place": "the interior of Si", "sort": "as an interstitial", "height_over_the_boundary_A": -17.3, "neighbours": "2 Si at 2.10 to 2.11 Å", "largest_move_of_another_atom_A": 0.6, "counts_as_the_interface": false, "energy_eV": {"r2SCAN": 1.26}}, {"relaxed_in": "r2SCAN", "place": "the interior of Si", "sort": "as an interstitial", "height_over_the_boundary_A": -16.9, "neighbours": "2 Si at 2.10 to 2.11 Å", "largest_move_of_another_atom_A": 0.6, "counts_as_the_interface": false, "energy_eV": {"r2SCAN": 1.26}, "raises_the_upper_ends_levels_against_the_lowers_by_eV": {"r2SCAN": 0.12}}, {"relaxed_in": "r2SCAN", "place": "the interior of Si", "sort": "in place of Si", "height_over_the_boundary_A": -16.4, "neighbours": "4 Si at 2.43 to 2.48 Å", "replaces_atom": 45, "counts_as_the_interface": false, "energy_eV": {"r2SCAN": 1.32, "HSE06": 1.51}, "raises_the_upper_ends_levels_against_the_lowers_by_eV": {"r2SCAN": 0.37}}, {"relaxed_in": "r2SCAN", "place": "the fifth atomic layer of Si", "sort": "in place of Si", "height_over_the_boundary_A": -8.7, "neighbours": "4 Si at 2.42 to 2.48 Å", "replaces_atom": 53, "counts_as_the_interface": false, "energy_eV": {"r2SCAN": 1.26}, "raises_the_upper_ends_levels_against_the_lowers_by_eV": {"r2SCAN": 0.31}}, {"relaxed_in": "r2SCAN", "place": "the third atomic layer of Si", "sort": "in place of Si", "height_over_the_boundary_A": -4.9, "neighbours": "4 Si at 2.36 to 2.59 Å", "replaces_atom": 86, "counts_as_the_interface": true, "energy_eV": {"r2SCAN": 1.12, "HSE06": 1.27}, "electron_barrier_shift_eV": {"r2SCAN": -0.3, "HSE06": -0.41}}, {"relaxed_in": "r2SCAN", "place": "the second atomic layer of Si", "sort": "in place of Si", "height_over_the_boundary_A": -3.2, "neighbours": "3 Si at 2.28 to 2.36 Å", "replaces_atom": 88, "counts_as_the_interface": true, "energy_eV": {"r2SCAN": 0.23}, "electron_barrier_shift_eV": {"r2SCAN": -0.3}}, {"relaxed_in": "r2SCAN", "place": "the first atomic layer of Si", "sort": "in place of Si", "height_over_the_boundary_A": -1.5, "neighbours": "2 Si at 2.17 to 2.27 Å", "replaces_atom": 89, "moved_off_that_site_A": 0.5, "counts_as_the_interface": true, "energy_eV": {"r2SCAN": 0.21}, "electron_barrier_shift_eV": {"r2SCAN": -0.04}}, {"relaxed_in": "r2SCAN", "place": "the first atomic layer of Si", "sort": "in place of Si", "height_over_the_boundary_A": -1.3, "neighbours": "3 Si at 2.21 to 2.50 Å and 1 Ni at 2.61 Å", "replaces_atom": 90, "counts_as_the_interface": true, "energy_eV": {"r2SCAN": 0.0, "HSE06": 0.0}, "electron_barrier_shift_eV": {"r2SCAN": -0.09, "HSE06": -0.11}}, {"relaxed_in": "r2SCAN", "place": "the first atomic layer of NiSi₂", "sort": "in place of Si", "height_over_the_boundary_A": 0.5, "neighbours": "1 Si at 2.20 Å and 2 Ni at 2.37 to 2.39 Å", "replaces_atom": 91, "moved_off_that_site_A": 0.4, "counts_as_the_interface": true, "energy_eV": {"r2SCAN": 0.22}, "electron_barrier_shift_eV": {"r2SCAN": 0.0}}, {"relaxed_in": "r2SCAN", "place": "the interior of NiSi₂", "sort": "in place of Si", "height_over_the_boundary_A": 8.5, "neighbours": "4 Ni at 2.33 to 2.38 Å", "replaces_atom": 135, "counts_as_the_interface": false, "energy_eV": {"r2SCAN": 1.13, "HSE06": 1.15}}], "change_in_an_electrons_potential_energy": {"about": "In r²SCAN, with the dopant on that lowest site: the median over the other atoms in slices of 4 Å, against the deep atoms of Si.", "height_over_the_boundary_A": [-29, -25, -21, -17, -14, -10, -6, -2, 2, 6, 9, 13, 16], "eV": [0.0, 0.0, 0.0, 0.0, 0.0, 0.0, -0.01, 0.0, 0.11, 0.09, 0.09, 0.09, 0.09]}, "structures": {"about": "Cartesian positions in Å, both relaxed in r²SCAN. The doped one has the lowest site at the interface, and began from PET-MAD's relaxed structure. Atoms count from 1.", "cell": [[3.8496, 5.4442, 0.0], [-7.6993, 5.4442, 0.0], [0.0, 0.0, 60.1069]], "boundary_z": 37.58, "held_atoms": [1, 2, 3, 4, 13, 14, 15, 16, 25, 26, 27, 28, 37, 38, 39, 40, 41, 42, 142, 143, 144, 145, 146, 147, 160, 161, 162, 163, 164, 165, 178, 179, 180, 181, 182, 183], "clean": ["Si -1.930 8.170 7.656", "Si -3.856 4.066 7.655", "Si -3.855 5.438 9.564", "Si -1.930 6.798 9.565", "Si -1.926 8.160 11.488", "Si -3.850 4.078 11.488", "Si -3.847 5.438 13.412", "Si -1.922 6.801 13.412", "Si -1.918 8.161 15.338", "Si -3.843 4.079 15.338", "Si -3.839 5.440 17.263", "Si -1.914 6.802 17.264", "Si 1.919 2.726 7.656", "Si -3.855 9.510 7.656", "Si 3.844 5.438 9.565", "Si -5.780 6.798 9.564", "Si 1.924 2.716 11.488", "Si -3.850 9.522 11.488", "Si 3.852 5.438 13.412", "Si -5.771 6.801 13.412", "Si 1.932 2.717 15.338", "Si -3.843 9.523 15.338", "Si 3.860 5.440 17.263", "Si -5.764 6.802 17.264", "Si -1.930 2.726 7.655", "Si -0.006 4.066 7.656", "Si -0.006 5.438 9.565", "Si 1.919 6.797 9.564", "Si -1.926 2.715 11.487", "Si -0.001 4.077 11.488", "Si 0.003 5.438 13.412", "Si 1.928 6.801 13.412", "Si -1.918 2.717 15.337", "Si 0.007 4.079 15.338", "Si 0.011 5.440 17.263", "Si 1.936 6.802 17.263", "H -1.930 7.302 6.440", "H -3.857 4.933 6.439", "H -5.780 7.303 6.439", "H -3.855 10.377 6.439", "H -1.929 1.858 6.439", "H -0.006 4.934 6.439", "Si -1.910 8.162 19.189", "Si -3.835 4.080 19.189", "Si -3.831 5.441 21.114", "Si -1.906 6.803 21.115", "Si -1.902 8.164 23.040", "Si -3.827 4.082 23.039", "Si -3.823 5.442 24.963", "Si -1.898 6.805 24.966", "Si -1.895 8.165 26.892", "Si -3.819 4.083 26.888", "Si -3.815 5.444 28.812", "Si -1.890 6.806 28.819", "Si -1.886 8.167 30.746", "Si -3.811 4.084 30.735", "Si 1.939 2.718 19.189", "Si -3.835 9.525 19.189", "Si 3.868 5.441 21.114", "Si -5.756 6.803 21.115", "Si 1.947 2.720 23.040", "Si -3.827 9.526 23.039", "Si 3.876 5.442 24.964", "Si -5.748 6.805 24.966", "Si 1.955 2.721 26.892", "Si -3.819 9.527 26.888", "Si 3.884 5.444 28.812", "Si -5.740 6.806 28.819", "Si 1.963 2.723 30.746", "Si -3.811 9.528 30.735", "Si -1.910 2.718 19.189", "Si 0.015 4.080 19.189", "Si 0.019 5.441 21.114", "Si 1.944 6.803 21.115", "Si -1.902 2.720 23.040", "Si 0.023 4.082 23.039", "Si 0.026 5.442 24.964", "Si 1.951 6.805 24.966", "Si -1.895 2.721 26.892", "Si 0.030 4.083 26.888", "Si 0.034 5.444 28.812", "Si 1.959 6.806 28.819", "Si -1.886 2.723 30.746", "Si 0.039 4.084 30.735", "Si -3.807 5.452 32.651", "Si -1.882 6.806 32.673", "Si -1.878 8.170 34.596", "Si -3.802 4.075 34.555", "Si -3.806 5.462 36.470", "Si -1.880 6.888 36.571", "Si -3.816 4.119 38.434", "Ni -1.894 8.180 38.553", "Si -3.820 6.965 38.587", "Ni -3.821 5.501 40.384", "Si -5.748 4.171 40.319", "Si -5.744 6.857 40.415", "Ni -1.900 8.260 42.276", "Si -3.824 6.905 42.245", "Si -3.822 9.593 42.256", "Si 3.893 5.452 32.651", "Si -5.732 6.806 32.673", "Si 1.972 2.726 34.596", "Si -3.802 9.519 34.555", "Si 0.044 0.018 36.470", "Si -5.730 6.888 36.571", "Si -3.816 9.563 38.434", "Ni 1.956 2.736 38.553", "Si 0.030 1.521 38.587", "Ni 0.028 0.057 40.383", "Si 1.951 4.171 40.319", "Si -1.894 1.413 40.415", "Ni 1.950 2.816 42.276", "Si 0.026 1.461 42.245", "Si 0.027 4.149 42.256", "Si 0.043 5.452 32.651", "Si 1.968 6.806 32.673", "Si -1.878 2.726 34.596", "Si 0.047 4.075 34.555", "Si 0.044 5.462 36.470", "Si -1.880 1.443 36.571", "Si 0.034 4.119 38.434", "Ni -1.894 2.736 38.553", "Si 0.030 6.965 38.587", "Ni 0.028 5.501 40.384", "Si -1.898 4.171 40.319", "Si -1.894 6.857 40.415", "Ni -1.900 2.816 42.276", "Si 0.026 6.905 42.245", "Si -3.822 4.149 42.256", "Ni 0.026 5.546 44.134", "Si -1.899 4.193 44.146", "Si -1.896 6.887 44.160", "Ni -1.894 2.823 46.050", "Si 0.030 6.910 46.032", "Si -3.815 4.171 46.030", "Ni 0.039 5.539 47.912", "Si -1.888 4.186 47.941", "Si -1.884 6.889 47.935", "Ni -1.880 2.807 49.835", "Si 0.043 6.892 49.826", "Si -3.804 4.172 49.820", "Ni 0.048 5.527 51.719", "Si -1.877 4.179 51.719", "Si -1.877 6.875 51.719", "Ni -1.876 2.805 53.607", "Si 0.049 6.901 53.607", "Si -3.801 4.153 53.607", "Ni 0.026 0.102 44.134", "Si 1.950 4.193 44.146", "Si -1.896 1.443 44.160", "Ni 1.956 2.823 46.050", "Si 0.030 1.466 46.032", "Si 0.034 4.171 46.030", "Ni 0.039 0.095 47.912", "Si 1.962 4.186 47.941", "Si -1.884 1.445 47.935", "Ni 1.969 2.807 49.835", "Si 0.043 1.447 49.826", "Si 0.045 4.173 49.820", "Ni 0.048 0.083 51.719", "Si 1.972 4.179 51.719", "Si -1.877 1.431 51.719", "Ni 1.974 2.805 53.607", "Si 0.049 1.457 53.607", "Si 0.049 4.153 53.607", "Ni -3.823 5.546 44.134", "Si -5.749 4.193 44.146", "Si -5.745 6.887 44.160", "Ni -1.894 8.267 46.050", "Si -3.820 6.910 46.032", "Si -3.815 9.616 46.030", "Ni -3.811 5.539 47.912", "Si -5.737 4.186 47.941", "Si -5.733 6.889 47.935", "Ni -1.880 8.252 49.835", "Si -3.806 6.892 49.826", "Si -3.804 9.617 49.820", "Ni -3.802 5.527 51.719", "Si -5.727 4.179 51.719", "Si -5.727 6.875 51.719", "Ni -1.876 8.249 53.607", "Si -3.801 6.901 53.607", "Si -3.801 9.598 53.607"], "doped": ["Si -1.930 8.170 7.605", "Si -3.856 4.066 7.604", "Si -3.855 5.438 9.513", "Si -1.930 6.798 9.514", "Si -1.927 8.168 11.435", "Si -3.852 4.086 11.440", "Si -3.850 5.456 13.361", "Si -1.924 6.818 13.364", "Si -1.922 8.188 15.286", "Si -3.847 4.106 15.291", "Si -3.844 5.476 17.214", "Si -1.919 6.838 17.216", "Si 1.919 2.726 7.605", "Si -3.855 9.510 7.605", "Si 3.844 5.438 9.514", "Si -5.780 6.798 9.513", "Si 1.922 2.724 11.435", "Si -3.852 9.530 11.440", "Si 3.850 5.456 13.361", "Si -5.774 6.818 13.364", "Si 1.927 2.744 15.287", "Si -3.847 9.550 15.291", "Si 3.855 5.475 17.214", "Si -5.769 6.837 17.217", "Si -1.930 2.726 7.604", "Si -0.006 4.066 7.605", "Si -0.006 5.438 9.514", "Si 1.919 6.797 9.513", "Si -1.927 2.724 11.435", "Si -0.002 4.085 11.440", "Si 0.000 5.456 13.362", "Si 1.925 6.818 13.364", "Si -1.922 2.744 15.288", "Si 0.003 4.106 15.291", "Si 0.005 5.475 17.214", "Si 1.930 6.838 17.218", "H -1.930 7.302 6.389", "H -3.857 4.933 6.388", "H -5.780 7.303 6.388", "H -3.855 10.377 6.388", "H -1.929 1.858 6.388", "H -0.006 4.934 6.388", "Si -1.917 8.207 19.138", "Si -3.841 4.125 19.143", "Si -3.839 5.495 21.066", "Si -1.914 6.857 21.067", "Si -1.911 8.227 22.988", "Si -3.836 4.144 22.996", "Si -3.833 5.514 24.920", "Si -1.908 6.876 24.915", "Si -1.906 8.247 26.834", "Si -3.830 4.164 26.850", "Si -3.826 5.534 28.774", "Si -1.901 6.894 28.756", "Si -1.899 8.274 30.665", "Si -3.823 4.188 30.709", "Si 1.933 2.763 19.141", "Si -3.842 9.569 19.143", "Si 3.860 5.495 21.066", "Si -5.764 6.857 21.071", "Si 1.938 2.782 22.995", "Si -3.837 9.588 22.996", "Si 3.864 5.513 24.919", "Si -5.759 6.875 24.925", "Si 1.942 2.798 26.850", "Si -3.833 9.606 26.847", "Si 3.866 5.532 28.770", "Si -5.755 6.890 28.782", "Si 1.946 2.809 30.710", "Si -3.833 9.621 30.695", "Si -1.917 2.763 19.141", "Si 0.008 4.125 19.144", "Si 0.011 5.494 21.068", "Si 1.936 6.857 21.072", "Si -1.912 2.782 22.996", "Si 0.014 4.144 22.999", "Si 0.016 5.513 24.923", "Si 1.941 6.877 24.927", "Si -1.907 2.802 26.852", "Si 0.020 4.163 26.854", "Si 0.024 5.531 28.779", "Si 1.945 6.898 28.786", "Si -1.900 2.822 30.716", "Si 0.029 4.178 30.712", "Si -3.823 5.560 32.637", "Si -1.885 6.901 32.565", "Si -1.870 8.315 34.422", "Si -3.780 4.221 34.581", "Si -3.908 5.556 36.558", "S -1.898 7.008 36.206", "Si -3.801 4.085 38.431", "Ni -1.905 8.214 38.525", "Si -3.828 6.930 38.603", "Ni -3.822 5.453 40.402", "Si -5.752 4.151 40.304", "Si -5.726 6.837 40.394", "Ni -1.902 8.225 42.244", "Si -3.818 6.864 42.251", "Si -3.812 9.572 42.238", "Si 3.871 5.544 32.616", "Si -5.760 6.909 32.650", "Si 1.911 2.828 34.583", "Si -3.840 9.592 34.511", "Si 0.042 0.063 36.433", "Si -5.801 6.973 36.548", "Si -3.827 9.570 38.404", "Ni 1.948 2.744 38.551", "Si 0.039 1.523 38.592", "Ni 0.035 0.057 40.369", "Si 1.959 4.158 40.329", "Si -1.893 1.408 40.403", "Ni 1.969 2.787 42.266", "Si 0.036 1.445 42.241", "Si 0.039 4.124 42.259", "Si 0.037 5.552 32.633", "Si 1.956 6.919 32.651", "Si -1.878 2.830 34.591", "Si 0.007 4.235 34.591", "Si 0.115 5.572 36.570", "Si -1.824 1.528 36.552", "Si 0.038 4.110 38.453", "Ni -1.865 2.742 38.554", "Si 0.040 6.951 38.606", "Ni 0.045 5.489 40.410", "Si -1.878 4.155 40.332", "Si -1.895 6.828 40.363", "Ni -1.890 2.791 42.280", "Si 0.033 6.885 42.257", "Si -3.820 4.115 42.264", "Ni 0.033 5.518 44.143", "Si -1.893 4.169 44.150", "Si -1.894 6.860 44.147", "Ni -1.887 2.799 46.047", "Si 0.035 6.891 46.031", "Si -3.808 4.146 46.035", "Ni 0.041 5.525 47.912", "Si -1.886 4.172 47.937", "Si -1.882 6.876 47.934", "Ni -1.878 2.801 49.832", "Si 0.044 6.884 49.823", "Si -3.803 4.166 49.824", "Ni 0.048 5.527 51.719", "Si -1.877 4.179 51.719", "Si -1.877 6.875 51.719", "Ni -1.876 2.805 53.607", "Si 0.049 6.901 53.607", "Si -3.801 4.153 53.607", "Ni 0.036 0.077 44.123", "Si 1.959 4.168 44.140", "Si -1.891 1.415 44.156", "Ni 1.962 2.805 46.043", "Si 0.036 1.444 46.026", "Si 0.039 4.149 46.033", "Ni 0.042 0.078 47.906", "Si 1.964 4.173 47.935", "Si -1.880 1.428 47.935", "Ni 1.970 2.802 49.832", "Si 0.045 1.438 49.821", "Si 0.047 4.166 49.823", "Ni 0.048 0.083 51.719", "Si 1.972 4.179 51.719", "Si -1.877 1.431 51.719", "Ni 1.974 2.805 53.607", "Si 0.049 1.457 53.607", "Si 0.049 4.153 53.607", "Ni -3.819 5.511 44.148", "Si -5.744 4.162 44.130", "Si -5.732 6.861 44.152", "Ni -1.889 8.244 46.036", "Si -3.816 6.889 46.032", "Si -3.808 9.595 46.023", "Ni -3.809 5.523 47.913", "Si -5.736 4.170 47.933", "Si -5.729 6.875 47.933", "Ni -1.879 8.246 49.833", "Si -3.806 6.884 49.824", "Si -3.803 9.610 49.821", "Ni -3.802 5.527 51.719", "Si -5.727 4.179 51.719", "Si -5.727 6.875 51.719", "Ni -1.876 8.249 53.607", "Si -3.801 6.901 53.607", "Si -3.801 9.598 53.607"]}, "notes_on_the_results": {"warnings": ["On some of the other sites r²SCAN's Fermi level reaches a band edge, which limits their shifts."]}, "run_times": ["r²SCAN relaxation in our DFT code, 32 runs (183 to 184 atoms): 149 to 742 s each on 16 vCPUs (AMD EPYC).", "search of the dopant's sites with the learned potential PET-MAD (183 atoms): 1,069 s on 16 vCPUs (AMD EPYC).", "r²SCAN single point in our DFT code, 28 runs (2 to 184 atoms): 3 to 678 s each on 16 vCPUs (AMD EPYC, Intel Xeon).", "HSE06 single point in our DFT code, 10 runs (183 atoms): 316 to 591 s each on 32 vCPUs (AMD EPYC).", "r²SCAN relaxation in our DFT code, 5 runs (366 atoms): 145 to 362 s each on 32 vCPUs (AMD EPYC).", "r²SCAN single point in our DFT code, 4 runs (366 atoms): 187 to 386 s each on 32 vCPUs (AMD EPYC, Intel Xeon).", "r²SCAN band edges of a bulk crystal in our DFT code, 2 runs (2 atoms): 5 s each on 16 vCPUs (AMD EPYC).", "HSE06 band edges of a bulk crystal in our DFT code (2 atoms): 7 s on 16 vCPUs (AMD EPYC)."]}